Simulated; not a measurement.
{"material": "amorphous P₁O₂.₁₄N₀.₂₄ on monolayer MoS₂", "family": "amorphous insulators on monolayer channels", "design": {"channel": "MoS2", "host": "P", "guest": null, "share": 0.1, "nitrogen": 0.1}, "what": "one periodic stack of amorphous P₁O₂.₁₄N₀.₂₄ and monolayer MoS₂, with two interfaces", "formula": "Mo12H8N9O83P37S24", "method": "A stack is periodic, with one perfect trigonal prismatic sheet of 12 formula units between the two faces of a film of the insulator. The film was melted and quenched alone by the learned potential PET-MAD, with every mass set to 25 u, and four hydrogens on each face, which extra anions balance (two H₂O in an oxide). Restraints kept it within 21 Å, the anions apart, and each hydrogen on an anion near its face. That potential, with D3's dispersion, laid the sheet on the film and set the stack's height. Then r²SCAN+rVV10 relaxed its atoms for up to about eight steps at Γ, and r²SCAN at one other k-point lined up the sheet and the film's middle by the potentials at their atoms. The insulator's edges are medians over 4 cells of the glass alone, which PET-MAD quenched and r²SCAN relaxed. They are from PBE0 with 1/ε∞ of exact exchange, in one snapshot of PET-MAD's zero-point and 300 K vibrations. The sheet is cut from the 2H crystal, as r²SCAN+rVV10 relaxes that. Its edges are the free sheet's in HSE06, each moved as spin–orbit coupling moves r²SCAN's. The code is our DFT code, but for the crystal, the spin–orbit shifts and the glass's ε∞, which are VASP's.", "check_against_measurements": {"summary": "This method failed its check, against 20 barriers for holes by photoemission on MoS₂ and WS₂ of one or more layers. A change of insulator was 1.31 eV off (root mean square), where 0.5 was allowed and predicting no change gives 1.28. The values were 1.0 eV off, and the worst, one each of TiO₂ and ZnO, 2.5 eV. Three changes of channel on silica were 0.95 eV off, against 0.57. Six conduction edges by internal photoemission were from 0.4 eV too low to 1.4 eV too high. These figures are from before hydrogen was tethered to the anions in the melt. The channel's gap, which the barrier for electrons subtracts, is unchecked, as are the density, the permittivity and the bonds.", "properties": {}}, "caveats": ["The barriers rest on the dipoles of the film's faces, which the potential and the assumed amount of hydrogen set, and the standard errors leave that out. The potential feels no long-range field, and nothing keeps a film unpolarised. So a stack's barriers are for the film's middle, between faces whose own can differ by 2 eV. An insulator that is grown on a sheet may meet it quite differently, and its screening of the sheet's gap isn't included.", "A stack has a gap if r²SCAN gives it over 0.3 eV at its one k-point. The others are averaged in, and the mean is unsound if they are the majority.", "By our own rule, a cell is partly crystallised if its cations' strongest Bragg peak is over half a perfect crystal's. Glassy ones have 0.15 to 0.4 of it, and some lie between.", "The hybrid's gaps of these glasses can miss those of real films by about 2 eV either way. Silica's is 9.9 eV against a measured 8.9 (Afanas'ev and Stesmans, 2000).", "The quick quench leaves defects in some films, such as molecules of water, or silicon with under four anions."], "this_stack": {"electron_barrier_ev": 2.6, "hole_barrier_ev": 3.988, "r2scan_gap_at_one_k_point_ev": 1.683}, "mean_of_all_stacks": {"electron_barrier_ev": null, "hole_barrier_ev": null, "percent_with_a_gap": 43.75}, "partly_crystallised": false, "strongest_bragg_peak_of_the_cations": 0.223, "closest_pair_across_without_hydrogen": {"atoms": "S–O", "angstrom": 3.17}, "hydrogens_on_no_anion": 0, "oxygens_with_two_or_more_hydrogens": 1, "quench_ps": 14.7, "structure_from_learned_potential": {"lattice_angstrom": [[11.0, 0.0, 0.0], [-5.5, 9.526, 0.0], [0.0, 0.0, 28.197]], "sites_fractional": [["Mo", 0.1714, 0.6681, 0.053], ["S", 0.8374, 0.3348, 0.9987], ["S", 0.8392, 0.3337, 0.1093], ["Mo", 0.3386, 0.0009, 0.054], ["S", 0.0033, 0.6671, 0.9989], ["S", 0.0067, 0.6685, 0.1094], ["Mo", 0.1715, 0.168, 0.0538], ["S", 0.8381, 0.8335, 0.9991], ["S", 0.8384, 0.8351, 0.1094], ["Mo", 0.3387, 0.5007, 0.0531], ["S", 0.0046, 0.1671, 0.9983], ["S", 0.0042, 0.1682, 0.1087], ["Mo", 0.5054, 0.8342, 0.0533], ["S", 0.1713, 0.5008, 0.998], ["S", 0.1714, 0.5017, 0.1071], ["Mo", 0.5052, 0.3346, 0.0546], ["S", 0.1711, 0.0003, 0.9989], ["S", 0.1717, 0.0013, 0.1093], ["Mo", 0.6718, 0.6675, 0.0545], ["S", 0.3393, 0.334, 0.9987], ["S", 0.338, 0.3355, 0.109], ["Mo", 0.8382, 0.0009, 0.0538], ["S", 0.5065, 0.6674, 0.9984], ["S", 0.5039, 0.6677, 0.1088], ["Mo", 0.6722, 0.1681, 0.0541], ["S", 0.3387, 0.835, 0.9981], ["S", 0.3385, 0.8334, 0.1083], ["Mo", 0.8391, 0.5007, 0.0548], ["S", 0.5056, 0.1687, 0.9992], ["S", 0.5053, 0.1675, 0.1095], ["Mo", 0.0045, 0.8337, 0.0542], ["S", 0.6735, 0.5015, 0.0006], ["S", 0.672, 0.5013, 0.1101], ["Mo", 0.0038, 0.3336, 0.0532], ["S", 0.6728, 0.0024, 0.9985], ["S", 0.6715, 0.0008, 0.1088], ["O", 0.7446, 0.2248, 0.8538], ["P", 0.6965, 0.9927, 0.3492], ["O", 0.3443, 0.0293, 0.5464], ["O", 0.6965, 0.3675, 0.393], ["P", 0.3533, 0.4441, 0.745], ["O", 0.5649, 0.9444, 0.4728], ["P", 0.4076, 0.1216, 0.6525], ["P", 0.2826, 0.1393, 0.5603], ["O", 0.3011, 0.8883, 0.2137], ["O", 0.0627, 0.1622, 0.721], ["P", 0.5092, 0.8239, 0.5113], ["P", 0.0671, 0.3036, 0.7423], ["P", 0.5207, 0.7593, 0.293], ["P", 0.9752, 0.5612, 0.3015], ["O", 0.8089, 0.9573, 0.3633], ["O", 0.5438, 0.3493, 0.5631], ["O", 0.4647, 0.8874, 0.5555], ["P", 0.9844, 0.2344, 0.5894], ["P", 0.5769, 0.4231, 0.6837], ["O", 0.195, 0.1802, 0.3945], ["P", 0.7226, 0.7458, 0.5496], ["P", 0.6691, 0.1647, 0.8092], ["O", 0.8143, 0.5136, 0.2886], ["O", 0.7167, 0.0834, 0.3085], ["O", 0.5286, 0.8886, 0.8825], ["P", 0.7922, 0.8076, 0.3867], ["O", 0.2892, 0.5314, 0.8327], ["O", 0.9526, 0.4392, 0.3344], ["O", 0.6315, 0.7959, 0.2589], ["O", 0.967, 0.8424, 0.2805], ["O", 0.3964, 0.6934, 0.4932], ["O", 0.4497, 0.4075, 0.7138], ["P", 0.3209, 0.4569, 0.3263], ["P", 0.6655, 0.0891, 0.4481], ["P", 0.3432, 0.2593, 0.3846], ["O", 0.4409, 0.5999, 0.3081], ["O", 0.3034, 0.3548, 0.2846], ["O", 0.3324, 0.3551, 0.7913], ["O", 0.0354, 0.0668, 0.4838], ["O", 0.4493, 0.5703, 0.5972], ["O", 0.1154, 0.3525, 0.5657], ["P", 0.6616, 0.4494, 0.5341], ["O", 0.9246, 0.0952, 0.5601], ["O", 0.4148, 0.7816, 0.8038], ["O", 0.807, 0.4377, 0.6356], ["P", 0.4392, 0.8977, 0.8452], ["O", 0.2209, 0.3002, 0.8754], ["O", 0.0799, 0.4962, 0.4121], ["O", 0.3053, 0.1397, 0.618], ["O", 0.8054, 0.4452, 0.5454], ["O", 0.2566, 0.1167, 0.2659], ["O", 0.6294, 0.2727, 0.7839], ["N", 0.1926, 0.4619, 0.3418], ["O", 0.9078, 0.4819, 0.8707], ["N", 0.8028, 0.0455, 0.692], ["O", 0.6945, 0.4485, 0.7193], ["P", 0.9503, 0.5894, 0.8303], ["P", 0.6041, 0.3115, 0.4336], ["P", 0.7885, 0.1712, 0.714], ["P", 0.9936, 0.0161, 0.5315], ["O", 0.8056, 0.1769, 0.4665], ["O", 0.8641, 0.4978, 0.7838], ["O", 0.1725, 0.2412, 0.2125], ["O", 0.9588, 0.2458, 0.3786], ["O", 0.4582, 0.6015, 0.7645], ["O", 0.646, 0.8235, 0.5274], ["O", 0.6166, 0.1468, 0.5421], ["O", 0.3964, 0.7861, 0.2748], ["P", 0.9515, 0.0682, 0.6807], ["O", 0.2137, 0.4876, 0.216], ["P", 0.1746, 0.2087, 0.2651], ["P", 0.872, 0.4249, 0.5928], ["P", 0.3037, 0.0626, 0.3084], ["N", 0.9369, 0.311, 0.7236], ["N", 0.5328, 0.3727, 0.8969], ["O", 0.566, 0.3497, 0.2631], ["P", 0.7026, 0.4342, 0.7753], ["P", 0.013, 0.831, 0.3274], ["P", 0.0444, 0.3934, 0.3678], ["O", 0.407, 0.0164, 0.2923], ["O", 0.7775, 0.327, 0.227], ["O", 0.5261, 0.2851, 0.6579], ["N", 0.2203, 0.4274, 0.7219], ["O", 0.6737, 0.1891, 0.696], ["O", 0.1006, 0.6688, 0.8182], ["P", 0.7114, 0.3854, 0.2567], ["O", 0.9772, 0.9612, 0.6608], ["O", 0.2936, 0.87, 0.8574], ["O", 0.7764, 0.8137, 0.438], ["O", 0.8651, 0.2729, 0.588], ["O", 0.0325, 0.5285, 0.5878], ["O", 0.8929, 0.6906, 0.8407], ["O", 0.3501, 0.0518, 0.6969], ["N", 0.6001, 0.4866, 0.8994], ["O", 0.7037, 0.7586, 0.6039], ["O", 0.9609, 0.8579, 0.3747], ["P", 0.4134, 0.921, 0.247], ["O", 0.5557, 0.8403, 0.3422], ["O", 0.0513, 0.1462, 0.2949], ["O", 0.6269, 0.5439, 0.6503], ["O", 0.5457, 0.7131, 0.6767], ["O", 0.0126, 0.6864, 0.3372], ["O", 0.1131, 0.0214, 0.5643], ["O", 0.0213, 0.2082, 0.6382], ["P", 0.5577, 0.6506, 0.6327], ["N", 0.0728, 0.2959, 0.7994], ["O", 0.4786, 0.0554, 0.6198], ["O", 0.3902, 0.183, 0.3443], ["O", 0.7055, 0.6913, 0.3545], ["O", 0.5112, 0.041, 0.8173], ["P", 0.4866, 0.042, 0.5638], ["O", 0.6492, 0.4024, 0.479], ["O", 0.4015, 0.4139, 0.3645], ["P", 0.4283, 0.649, 0.8132], ["O", 0.0683, 0.5931, 0.261], ["O", 0.5648, 0.1562, 0.4483], ["N", 0.6951, 0.6053, 0.5302], ["O", 0.5547, 0.693, 0.8459], ["O", 0.1831, 0.9414, 0.3351], ["O", 0.6415, 0.5062, 0.8009], ["O", 0.5663, 0.0121, 0.2313], ["N", 0.0878, 0.4972, 0.5007], ["O", 0.7326, 0.1107, 0.7731], ["O", 0.6469, 0.0419, 0.3945], ["P", 0.1582, 0.5267, 0.5525], ["P", 0.2091, 0.3473, 0.8285], ["O", 0.4472, 0.2846, 0.4261], ["P", 0.9943, 0.4938, 0.4597], ["O", 0.8799, 0.8576, 0.5399], ["H", 0.1512, 0.5125, 0.233], ["H", 0.6388, 0.0436, 0.2575], ["H", 0.2301, 0.5347, 0.1858], ["H", 0.183, 0.3412, 0.2097], ["H", 0.5652, 0.7746, 0.8666], ["H", 0.2058, 0.7841, 0.8401], ["H", 0.8483, 0.3765, 0.8637], ["H", 0.7907, 0.6455, 0.8369]]}, "structure_after_r2scan": {"lattice_angstrom": [[11.0, 0.0, 0.0], [-5.5, 9.526, 0.0], [0.0, 0.0, 28.197]], "sites_fractional": [["Mo", 0.2222, 0.6946, 0.0516], ["S", 0.888, 0.3596, 0.9965], ["S", 0.8893, 0.3601, 0.1074], ["Mo", 0.3884, 0.0267, 0.0524], ["S", 0.055, 0.6937, 0.9964], ["S", 0.0558, 0.6938, 0.1074], ["Mo", 0.2215, 0.1932, 0.0522], ["S", 0.8887, 0.8599, 0.9966], ["S", 0.8888, 0.8603, 0.1075], ["Mo", 0.3894, 0.5272, 0.0518], ["S", 0.0551, 0.1928, 0.9963], ["S", 0.0544, 0.1935, 0.107], ["Mo", 0.5552, 0.8603, 0.0519], ["S", 0.2225, 0.5272, 0.9962], ["S", 0.222, 0.5276, 0.1061], ["Mo", 0.5553, 0.3599, 0.0524], ["S", 0.2222, 0.027, 0.9967], ["S", 0.2215, 0.0268, 0.1077], ["Mo", 0.7222, 0.6936, 0.0522], ["S", 0.3882, 0.3598, 0.9972], ["S", 0.3885, 0.3602, 0.1076], ["Mo", 0.8883, 0.0266, 0.0519], ["S", 0.556, 0.6939, 0.9965], ["S", 0.5554, 0.6937, 0.1074], ["Mo", 0.7221, 0.1933, 0.0523], ["S", 0.3888, 0.8612, 0.9965], ["S", 0.3889, 0.8599, 0.1074], ["Mo", 0.8891, 0.5267, 0.0521], ["S", 0.5552, 0.1928, 0.9971], ["S", 0.5554, 0.1932, 0.1078], ["Mo", 0.0553, 0.8602, 0.0521], ["S", 0.7223, 0.5266, 0.997], ["S", 0.7225, 0.5268, 0.1076], ["Mo", 0.0548, 0.3596, 0.0515], ["S", 0.7219, 0.027, 0.9965], ["S", 0.7217, 0.0263, 0.1075], ["O", 0.7112, 0.1856, 0.8457], ["P", 0.6916, 1.0, 0.3492], ["O", 0.3395, 0.0412, 0.5417], ["O", 0.7051, 0.3778, 0.3922], ["P", 0.3267, 0.4211, 0.7425], ["O", 0.5675, 0.9542, 0.4721], ["P", 0.3932, 0.1216, 0.6499], ["P", 0.2728, 0.1459, 0.5574], ["O", 0.2848, 0.8901, 0.2188], ["O", 0.0317, 0.1355, 0.7192], ["P", 0.4966, 0.8275, 0.5079], ["P", 0.0397, 0.2773, 0.7422], ["P", 0.5128, 0.7618, 0.295], ["P", 0.9805, 0.5699, 0.309], ["O", 0.7995, 0.9578, 0.3626], ["O", 0.54, 0.3525, 0.558], ["O", 0.4466, 0.8877, 0.5513], ["P", 0.9822, 0.2459, 0.5899], ["P", 0.5599, 0.4171, 0.6817], ["O", 0.2035, 0.19, 0.4053], ["P", 0.709, 0.7496, 0.5508], ["P", 0.6302, 0.1313, 0.8019], ["O", 0.8212, 0.5157, 0.293], ["O", 0.7134, 0.0906, 0.3084], ["O", 0.5001, 0.8683, 0.8777], ["P", 0.7797, 0.8128, 0.3897], ["O", 0.2657, 0.4985, 0.8317], ["O", 0.9566, 0.4543, 0.3453], ["O", 0.6257, 0.7957, 0.2622], ["O", 0.9552, 0.8438, 0.2856], ["O", 0.3834, 0.7034, 0.4863], ["O", 0.4239, 0.3927, 0.7085], ["P", 0.3175, 0.456, 0.3272], ["P", 0.6699, 0.0998, 0.4485], ["P", 0.3467, 0.2666, 0.3893], ["O", 0.4332, 0.6055, 0.3131], ["O", 0.3093, 0.3635, 0.2837], ["O", 0.3089, 0.3273, 0.787], ["O", 0.0131, 0.0601, 0.48], ["O", 0.4365, 0.5571, 0.5929], ["O", 0.1166, 0.371, 0.5704], ["P", 0.6651, 0.4588, 0.5336], ["O", 0.9266, 0.1161, 0.5564], ["O", 0.3747, 0.7474, 0.8021], ["O", 0.7998, 0.4474, 0.6385], ["P", 0.4044, 0.8703, 0.8415], ["O", 0.2056, 0.2651, 0.8716], ["O", 0.0903, 0.4679, 0.4199], ["O", 0.289, 0.137, 0.6151], ["O", 0.8072, 0.456, 0.5481], ["O", 0.2642, 0.1212, 0.2689], ["O", 0.5945, 0.2448, 0.7791], ["N", 0.1823, 0.4491, 0.3414], ["O", 0.8541, 0.4385, 0.8729], ["N", 0.7804, 0.0331, 0.6835], ["O", 0.6695, 0.4345, 0.7192], ["P", 0.9098, 0.553, 0.8346], ["P", 0.6164, 0.3269, 0.4338], ["P", 0.7631, 0.1541, 0.7088], ["P", 0.9819, 0.0225, 0.5292], ["O", 0.8097, 0.1849, 0.4675], ["O", 0.8286, 0.4702, 0.7859], ["O", 0.1563, 0.2281, 0.2175], ["O", 0.9427, 0.2365, 0.3766], ["O", 0.4315, 0.5773, 0.7626], ["O", 0.6242, 0.8157, 0.5271], ["O", 0.6127, 0.1475, 0.5441], ["O", 0.3869, 0.7818, 0.275], ["P", 0.9307, 0.0559, 0.6753], ["O", 0.189, 0.4707, 0.2168], ["P", 0.1781, 0.2091, 0.2694], ["P", 0.8684, 0.4356, 0.5966], ["P", 0.3, 0.0633, 0.3132], ["N", 0.9097, 0.2872, 0.7247], ["N", 0.5037, 0.309, 0.8939], ["O", 0.5805, 0.3262, 0.2692], ["P", 0.6689, 0.4086, 0.7752], ["P", 0.0043, 0.8371, 0.3325], ["P", 0.0406, 0.3847, 0.3706], ["O", 0.3952, 0.0051, 0.2993], ["O", 0.8076, 0.3297, 0.2348], ["O", 0.5132, 0.2857, 0.6518], ["N", 0.1911, 0.4027, 0.7211], ["O", 0.6591, 0.1847, 0.6879], ["O", 0.0614, 0.6274, 0.825], ["P", 0.7296, 0.379, 0.2625], ["O", 0.9574, 0.9522, 0.6531], ["O", 0.2607, 0.845, 0.8548], ["O", 0.7597, 0.8252, 0.4404], ["O", 0.8633, 0.2843, 0.5907], ["O", 0.0304, 0.5389, 0.5942], ["O", 0.8586, 0.6584, 0.8462], ["O", 0.3375, 0.059, 0.6954], ["N", 0.5619, 0.4237, 0.8963], ["O", 0.6825, 0.7579, 0.6046], ["O", 0.9482, 0.8595, 0.3798], ["P", 0.4, 0.9185, 0.2501], ["O", 0.5466, 0.8497, 0.343], ["O", 0.0699, 0.1501, 0.3054], ["O", 0.6135, 0.5443, 0.6509], ["O", 0.5086, 0.6968, 0.6736], ["O", 0.0105, 0.6966, 0.343], ["O", 0.1038, 0.0249, 0.5597], ["O", 0.0148, 0.2071, 0.6375], ["P", 0.535, 0.64, 0.6308], ["N", 0.0487, 0.2637, 0.7987], ["O", 0.457, 0.0478, 0.6178], ["O", 0.3869, 0.1836, 0.3494], ["O", 0.6922, 0.691, 0.3595], ["O", 0.4724, 0.0085, 0.8104], ["P", 0.4756, 0.0441, 0.5618], ["O", 0.6702, 0.4221, 0.478], ["O", 0.399, 0.4153, 0.3654], ["P", 0.4001, 0.6219, 0.8119], ["O", 0.0808, 0.6026, 0.2707], ["O", 0.573, 0.171, 0.4494], ["N", 0.6993, 0.6155, 0.5317], ["O", 0.5288, 0.6738, 0.8437], ["O", 0.1728, 0.9507, 0.3404], ["O", 0.602, 0.474, 0.8009], ["O", 0.5514, 0.0126, 0.2335], ["N", 0.0738, 0.5079, 0.507], ["O", 0.6861, 0.0761, 0.7631], ["O", 0.6486, 0.0537, 0.3948], ["P", 0.153, 0.5406, 0.5572], ["P", 0.1884, 0.3162, 0.8263], ["O", 0.461, 0.3035, 0.4283], ["P", 0.0148, 0.5184, 0.4589], ["O", 0.8633, 0.8709, 0.5433], ["H", 0.1353, 0.5043, 0.2349], ["H", 0.6266, 0.0447, 0.2585], ["H", 0.2064, 0.5135, 0.1856], ["H", 0.1623, 0.3268, 0.2133], ["H", 0.5381, 0.7573, 0.8635], ["H", 0.1715, 0.7526, 0.8421], ["H", 0.8069, 0.3361, 0.8632], ["H", 0.7571, 0.6167, 0.848]]}, "definitions": "The barrier for holes is the channel's valence edge less the insulator's, and that for electrons is the insulator's conduction edge less the channel's. By our own rule, the glass's valence edge passes over one filled level for every 20 anions, which in oxides usually puts it 0.2 to 0.7 eV under the highest, and with nitrogen can put it further. Its conduction edge passes over up to as many empty levels that are spread over fewer than ten atoms.", "notes_on_the_results": {"why_null": "Most of this design's stacks have no gap, so charge can cross their interfaces and pin the line-up. The mean barriers are left null, as are those of each stack with no gap."}, "run_times": ["r²SCAN and HSE06 on the channel in our DFT code, 2 runs (3 to 12 atoms): 8 to 30 s each on 16 vCPUs (AMD EPYC, Intel Xeon).", "melt, quench and vibrations of the glass with PET-MAD, 6 runs (115 atoms): 1,892 to 2,780 s each on 4 vCPUs (AMD EPYC).", "r²SCAN relaxation of the glass in our DFT code, 4 runs (115 atoms): 360 to 850 s each on 16 vCPUs (AMD EPYC, Intel Xeon).", "levels of the glass in our DFT code, once with HSE06 and twice with dielectric-dependent PBE0, 4 runs (115 atoms): 270 to 405 s each on 16 vCPUs (AMD EPYC).", "r²SCAN relaxation of the glass in our DFT code, with no result, 2 runs: 661 to 1,967 s each on 16 vCPUs (AMD EPYC).", "melt and quench of the film with PET-MAD, 16 runs (137 atoms): 954 to 2,561 s each on 4 vCPUs (AMD EPYC, Intel Xeon).", "relaxation of the sheet on the film with PET-MAD and D3, 16 runs (173 atoms): 569 to 816 s each on 4 vCPUs (AMD EPYC).", "r²SCAN+rVV10 relaxation of the stack in our DFT code, 16 runs (173 atoms): 70 to 200 s each on 16 vCPUs (AMD EPYC, Intel Xeon)."]}